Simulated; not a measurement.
{"formula": "K2CaSnBr6", "space_group": "R3", "property": "spin–orbit splittings at the band edges", "method": {"name": "r²SCAN with spin–orbit coupling", "program": "dft", "known_error": "In our tests on 11 semiconductors with no atom heavier than tellurium, r²SCAN's split-off energies were typically 5% under the measured ones (in Carrier and Wei, arXiv:cond-mat/0403409), while its gaps are usually too narrow, and its spin splittings have had only one test against measurement (Sakano et al., arXiv:1205.3005)."}, "notes": ["The bands, and so the gap, were made self-consistent with spin–orbit coupling, with no atom moved.", "Coordinates of k are in the reciprocal axes of the conventional cell.", "The remaining notes are on the crystal's structure and ground state.", "The gap of a halide in r²SCAN+rVV10 is typically 25 to 35% too narrow, by our tests.", "With spin–orbit coupling a gap in r²SCAN+rVV10 is usually too narrow, so it needn't be nearer the real one than the gap without."], "structure": {"cell": {"a": 7.894, "c": 19.509}, "sites": [["K", "3a", 0, 0, 0], ["K", "3a", 0, 0, 0.4978], ["Ca", "3a", 0, 0, 0.7162], ["Sn", "3a", 0, 0, 0.2169], ["Br", "9b", 0.0677, 0.7278, 0.7914], ["Br", "9b", 0.0721, 0.3525, 0.2926]], "relaxed_in": "r²SCAN+rVV10", "starting_structure": "a calculated one from the Alexandria database"}, "values": {"r²SCAN_gap_without_the_coupling_eV": 3.65, "r²SCAN_gap_with_the_coupling_eV": 3.49, "valence_top_at": "zone-boundary point k = (0, 0, 1.5)", "conduction_bottom_at": "near k = (0.42, 0.04, 0.44)", "valence_spin_splitting_meV": 0, "valence_spin_splitting_coefficient_α_eV_Å": 0.07, "conduction_spin_splitting_meV": 32, "conduction_spin_splitting_coefficient_α_eV_Å": 0.25}, "ground_state": {"method": "r²SCAN+rVV10", "program": "dft", "energy_above_hull_meV_per_atom": 45, "magnetic_order": "none"}, "notes_on_the_results": {"notes": ["Without the coupling, the conduction edge at the zone-boundary point k = (0.5, 0, 0.5) has three levels within 371 meV. With it, the second pair of levels there lies 323 meV higher than the first, and the third 561 meV higher. The closest fit to one threefold level has a split-off energy of 362 meV. That doesn't count as a value, since levels so far apart may be unrelated, and fit by chance.", "Without the coupling, the valence edge isn't a threefold level that lies clear of the other bands, so it gets no split-off energy.", "Spins at the valence edge: the band's two branches lie within 1 meV of each other. Near the zone-boundary point k = (0, 0, 1.5) they part by 2αk, with a linear coefficient α of 0.07 eV Å across [0 0 1] and next to nothing along it. The spins circle round the point at right angles to k, in Rashba's pattern. Their component along any one axis makes up at most 50% of their squared length, with each direction of k weighted by its splitting squared. Rashba's pattern makes up 93% of the spins' squared length, with the same weights.", "Spins at the conduction edge: the band's two branches lie 32 meV apart. The edge lies 0.069 Å⁻¹ from the zone-boundary point k = (0.5, 0, 0.5), where time reversal makes them meet, and 8.2 meV lower than the band there. Near that point they part by 2αk, with a linear coefficient α of 0.25 eV Å roughly along [3 −1 0], 0.13 roughly along [2 3 0], and next to nothing at right angles to both. The spins mix Rashba's pattern with a radial one. Their component along any one axis makes up at most 89% of their squared length, with each direction of k weighted by its splitting squared. The points that are equivalent to it, or nearly, have other axes, and over them all the share is 38%. Rashba's pattern makes up 53% of the spins' squared length, with the same weights."]}, "run_times": {"this_property": ["r²SCAN single point, 2 runs (10 atoms): 6 s (3×3×3 k-mesh) and 11 s (5×5×5 k-mesh) on 4 vCPUs (Intel Xeon).", "r²SCAN single point with band energies, 2 runs (10 atoms, 3×3×3 k-mesh): 18 s (bands at 25 k-points) and 20 s (bands at 47 k-points) on 4 vCPUs (Intel Xeon).", "r²SCAN+SOC single point with band energies (10 atoms, 3×3×3 k-mesh, with a search for the band edges over many further k-points): 31 s on 16 vCPUs (Intel Xeon).", "Together these used 12 vCPU-minutes."]}}